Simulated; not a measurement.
{"series": "A molecule breaks one of a surface atom's bonds (the etchant: H₂O; the surface: Si(100)-(2×1), with one F on each dimer atom; the site: 1; the bond: to F; the atom's end groups: F; the atom's bonds to the solid: 3)", "what_changes": "the proton's relay", "about": "These values are gathered from the members' own records, and the series may have further members that aren't given here. A pair of members is compared in the methods that have both. The methods disagree on it if two put it in opposite orders, each by more than any stated margin, and it's otherwise too close to tell if one is within that margin. Signs are counted likewise. A percentage is null where the mean size is within the margin. Agreement between methods doesn't show that they're right.", "quantities": [{"quantity": "the largest rise on the whole way from the reactants to the products, any desorption included, in eV", "methods_and_checks": ["Plane-wave PAW DFT on slabs in VASP 6.6.1, with no zero-point terms. A learned potential proposed the structures, r²SCAN+rVV10 converged them, and any other method is a single point on those. Where 17 saddles from the same search were set against experiments, mostly for small molecules on silicon and metals, r²SCAN+rVV10's energy from the gas was off by 0.38 eV on average (70% of their mean size), and too low in 16. Against seven measured activation energies of eliminations from silanes, halodisilanes and germanes in the gas, r²SCAN+rVV10 with zero-point terms was off by 0.18 eV on average (8%), and missed our mark on the changes between like reactions (0.28 eV off, or about 100% of their mean size). On those molecules ωB97M-V (7%) and CCSD(T) (5%) met our marks. The highest step of one atom's removal didn't predict the measured activation energies of eight whole etches of Si and SiO₂, and missed our mark. Three of those, all by halogens or their atoms, had a stage for which no path to a stable product was found, and the other five were off by 0.8 eV on average (about 80%). These checks, and any counts of repeated searches, are from calculations in our DFT code, another code. The quickest 26 of 28 steps that were searched afresh in both codes had the same sort of outcome, though in one a search found only a part of the path. Their r²SCAN+rVV10 barriers and other energies differed by a mean 0.018 eV (under 2%), and by at most 0.05 eV but for two reaction energies (0.13 and 0.28 eV), whose searches probably found different products. The other 2 weren't compared. RPBE has no dispersion term, so can put a state that dispersion binds, as it does a large adsorbed molecule, far too high. The methods' agreement is therefore also counted without it. A value “on a cluster” is a hybrid's on the slab, corrected to the named method on a cluster that is cut from it, and so isn't independent of that hybrid's."], "members": [{"member": "H₂O", "note": "Its own record lists a doubt. It includes the relay's own desorption.", "r²SCAN+rVV10": 1.48, "CCSD(T) on a cluster": 1.27, "HSE06-D3(BJ)": 1.25, "rev-vdW-DF2": 1.33, "RPBE": 0.46, "ωB97M-V on a cluster": 1.34}, {"member": "none", "r²SCAN+rVV10": 1.14, "CCSD(T) on a cluster": 1.33, "HSE06-D3(BJ)": 1.17, "rev-vdW-DF2": 1.03, "RPBE": 1.12, "ωB97M-V on a cluster": 1.2}], "agreement": {"margin": 0.03, "all methods but CCSD(T) on a cluster and RPBE and ωB97M-V on a cluster": {"on_each_member's_sign": {"agree": 2, "disagree": 0}, "on_each_pair's_order": {"agree": 1, "disagree": 0}}, "all methods": {"on_each_member's_sign": {"agree": 2, "disagree": 0}, "on_each_pair's_order": {"agree": 0, "disagree": 1}}, "HSE06-D3(BJ) against r²SCAN+rVV10": {"on_each_member's_sign": {"agree": 2, "disagree": 0}, "on_each_pair's_order": {"agree": 1, "disagree": 0}, "mean_difference": -0.1, "mean_absolute_difference_as_percent_of_the_mean_size": 9.9, "mean_absolute_difference_in_changes_between_members_as_percent_of_their_mean_size": 76.5}, "rev-vdW-DF2 against r²SCAN+rVV10": {"on_each_member's_sign": {"agree": 2, "disagree": 0}, "on_each_pair's_order": {"agree": 1, "disagree": 0}, "mean_difference": -0.13, "mean_absolute_difference_as_percent_of_the_mean_size": 9.9, "mean_absolute_difference_in_changes_between_members_as_percent_of_their_mean_size": 11.8}, "CCSD(T) on a cluster against r²SCAN+rVV10": {"on_each_member's_sign": {"agree": 2, "disagree": 0}, "on_each_pair's_order": {"agree": 0, "disagree": 1}, "mean_difference": -0.01, "mean_absolute_difference_as_percent_of_the_mean_size": 15.3, "mean_absolute_difference_in_changes_between_members_as_percent_of_their_mean_size": 117.6}, "RPBE against r²SCAN+rVV10": {"on_each_member's_sign": {"agree": 2, "disagree": 0}, "on_each_pair's_order": {"agree": 0, "disagree": 1}, "mean_difference": -0.52, "mean_absolute_difference_as_percent_of_the_mean_size": 39.7, "mean_absolute_difference_in_changes_between_members_as_percent_of_their_mean_size": 294.1}, "ωB97M-V on a cluster against r²SCAN+rVV10": {"on_each_member's_sign": {"agree": 2, "disagree": 0}, "on_each_pair's_order": {"agree": 1, "disagree": 0}, "mean_difference": -0.04, "mean_absolute_difference_as_percent_of_the_mean_size": 7.6, "mean_absolute_difference_in_changes_between_members_as_percent_of_their_mean_size": 58.8}}}, {"quantity": "the adsorption energy, in eV", "methods_and_checks": ["Plane-wave PAW DFT on slabs in VASP 6.6.1, with no zero-point terms. A learned potential proposed the structures, r²SCAN+rVV10 converged them, and any other method is a single point on those. Where 17 saddles from the same search were set against experiments, mostly for small molecules on silicon and metals, r²SCAN+rVV10's energy from the gas was off by 0.38 eV on average (70% of their mean size), and too low in 16. Against seven measured activation energies of eliminations from silanes, halodisilanes and germanes in the gas, r²SCAN+rVV10 with zero-point terms was off by 0.18 eV on average (8%), and missed our mark on the changes between like reactions (0.28 eV off, or about 100% of their mean size). On those molecules ωB97M-V (7%) and CCSD(T) (5%) met our marks. The highest step of one atom's removal didn't predict the measured activation energies of eight whole etches of Si and SiO₂, and missed our mark. Three of those, all by halogens or their atoms, had a stage for which no path to a stable product was found, and the other five were off by 0.8 eV on average (about 80%). These checks, and any counts of repeated searches, are from calculations in our DFT code, another code. The quickest 26 of 28 steps that were searched afresh in both codes had the same sort of outcome, though in one a search found only a part of the path. Their r²SCAN+rVV10 barriers and other energies differed by a mean 0.018 eV (under 2%), and by at most 0.05 eV but for two reaction energies (0.13 and 0.28 eV), whose searches probably found different products. The other 2 weren't compared. RPBE has no dispersion term, so can put a state that dispersion binds, as it does a large adsorbed molecule, far too high. The methods' agreement is therefore also counted without it. A value “on a cluster” is a hybrid's on the slab, corrected to the named method on a cluster that is cut from it, and so isn't independent of that hybrid's."], "members": [{"member": "H₂O", "note": "Its own record lists a doubt.", "r²SCAN+rVV10": -1.19, "CCSD(T) on a cluster": -1.0, "HSE06-D3(BJ)": -1.01, "rev-vdW-DF2": -1.06, "RPBE": -0.12, "ωB97M-V on a cluster": -1.06}, {"member": "none", "r²SCAN+rVV10": -0.61, "CCSD(T) on a cluster": -0.53, "HSE06-D3(BJ)": -0.53, "rev-vdW-DF2": -0.55, "RPBE": -0.07, "ωB97M-V on a cluster": -0.55}], "agreement": {"margin": 0.03, "all methods but CCSD(T) on a cluster and RPBE and ωB97M-V on a cluster": {"on_each_member's_sign": {"agree": 2, "disagree": 0}, "on_each_pair's_order": {"agree": 1, "disagree": 0}}, "all methods": {"on_each_member's_sign": {"agree": 2, "disagree": 0}, "on_each_pair's_order": {"agree": 1, "disagree": 0}}, "HSE06-D3(BJ) against r²SCAN+rVV10": {"on_each_member's_sign": {"agree": 2, "disagree": 0}, "on_each_pair's_order": {"agree": 1, "disagree": 0}, "mean_difference": 0.13, "mean_absolute_difference_as_percent_of_the_mean_size": 14.4, "mean_absolute_difference_in_changes_between_members_as_percent_of_their_mean_size": 17.2}, "rev-vdW-DF2 against r²SCAN+rVV10": {"on_each_member's_sign": {"agree": 2, "disagree": 0}, "on_each_pair's_order": {"agree": 1, "disagree": 0}, "mean_difference": 0.095, "mean_absolute_difference_as_percent_of_the_mean_size": 10.6, "mean_absolute_difference_in_changes_between_members_as_percent_of_their_mean_size": 12.1}, "CCSD(T) on a cluster against r²SCAN+rVV10": {"on_each_member's_sign": {"agree": 2, "disagree": 0}, "on_each_pair's_order": {"agree": 1, "disagree": 0}, "mean_difference": 0.135, "mean_absolute_difference_as_percent_of_the_mean_size": 15.0, "mean_absolute_difference_in_changes_between_members_as_percent_of_their_mean_size": 19.0}, "RPBE against r²SCAN+rVV10": {"on_each_member's_sign": {"agree": 2, "disagree": 0}, "on_each_pair's_order": {"agree": 1, "disagree": 0}, "mean_difference": 0.805, "mean_absolute_difference_as_percent_of_the_mean_size": 89.4, "mean_absolute_difference_in_changes_between_members_as_percent_of_their_mean_size": 91.4}, "ωB97M-V on a cluster against r²SCAN+rVV10": {"on_each_member's_sign": {"agree": 2, "disagree": 0}, "on_each_pair's_order": {"agree": 1, "disagree": 0}, "mean_difference": 0.095, "mean_absolute_difference_as_percent_of_the_mean_size": 10.6, "mean_absolute_difference_in_changes_between_members_as_percent_of_their_mean_size": 12.1}}}, {"quantity": "the reaction energy, in eV", "methods_and_checks": ["Plane-wave PAW DFT on slabs in VASP 6.6.1, with no zero-point terms. A learned potential proposed the structures, r²SCAN+rVV10 converged them, and any other method is a single point on those. Where 17 saddles from the same search were set against experiments, mostly for small molecules on silicon and metals, r²SCAN+rVV10's energy from the gas was off by 0.38 eV on average (70% of their mean size), and too low in 16. Against seven measured activation energies of eliminations from silanes, halodisilanes and germanes in the gas, r²SCAN+rVV10 with zero-point terms was off by 0.18 eV on average (8%), and missed our mark on the changes between like reactions (0.28 eV off, or about 100% of their mean size). On those molecules ωB97M-V (7%) and CCSD(T) (5%) met our marks. The highest step of one atom's removal didn't predict the measured activation energies of eight whole etches of Si and SiO₂, and missed our mark. Three of those, all by halogens or their atoms, had a stage for which no path to a stable product was found, and the other five were off by 0.8 eV on average (about 80%). These checks, and any counts of repeated searches, are from calculations in our DFT code, another code. The quickest 26 of 28 steps that were searched afresh in both codes had the same sort of outcome, though in one a search found only a part of the path. Their r²SCAN+rVV10 barriers and other energies differed by a mean 0.018 eV (under 2%), and by at most 0.05 eV but for two reaction energies (0.13 and 0.28 eV), whose searches probably found different products. The other 2 weren't compared. RPBE has no dispersion term, so can put a state that dispersion binds, as it does a large adsorbed molecule, far too high. The methods' agreement is therefore also counted without it. A value “on a cluster” is a hybrid's on the slab, corrected to the named method on a cluster that is cut from it, and so isn't independent of that hybrid's. A relay comes back unchanged, so it can't change this energy. Any differences here only show which forms of the surface and the product each case's search found."], "members": [{"member": "H₂O", "note": "Its own record lists a doubt.", "r²SCAN+rVV10": 0.29, "CCSD(T) on a cluster": 0.27, "HSE06-D3(BJ)": 0.25, "rev-vdW-DF2": 0.26, "RPBE": 0.34, "ωB97M-V on a cluster": 0.28}, {"member": "none", "r²SCAN+rVV10": 0.29, "CCSD(T) on a cluster": 0.27, "HSE06-D3(BJ)": 0.24, "rev-vdW-DF2": 0.26, "RPBE": 0.34, "ωB97M-V on a cluster": 0.28}], "agreement": {"margin": 0.03, "all methods but CCSD(T) on a cluster and RPBE and ωB97M-V on a cluster": {"on_each_member's_sign": {"agree": 2, "disagree": 0}, "on_each_pair's_order": {"agree": 0, "disagree": 0, "too_close_to_tell": 1}}, "all methods": {"on_each_member's_sign": {"agree": 2, "disagree": 0}, "on_each_pair's_order": {"agree": 0, "disagree": 0, "too_close_to_tell": 1}}, "HSE06-D3(BJ) against r²SCAN+rVV10": {"on_each_member's_sign": {"agree": 2, "disagree": 0}, "on_each_pair's_order": {"agree": 0, "disagree": 0, "too_close_to_tell": 1}, "mean_difference": -0.045, "mean_absolute_difference_as_percent_of_the_mean_size": 15.5, "mean_absolute_difference_in_changes_between_members_as_percent_of_their_mean_size": null}, "rev-vdW-DF2 against r²SCAN+rVV10": {"on_each_member's_sign": {"agree": 2, "disagree": 0}, "on_each_pair's_order": {"agree": 0, "disagree": 0, "too_close_to_tell": 1}, "mean_difference": -0.03, "mean_absolute_difference_as_percent_of_the_mean_size": 10.3, "mean_absolute_difference_in_changes_between_members_as_percent_of_their_mean_size": null}, "CCSD(T) on a cluster against r²SCAN+rVV10": {"on_each_member's_sign": {"agree": 2, "disagree": 0}, "on_each_pair's_order": {"agree": 0, "disagree": 0, "too_close_to_tell": 1}, "mean_difference": -0.02, "mean_absolute_difference_as_percent_of_the_mean_size": 6.9, "mean_absolute_difference_in_changes_between_members_as_percent_of_their_mean_size": null}, "RPBE against r²SCAN+rVV10": {"on_each_member's_sign": {"agree": 2, "disagree": 0}, "on_each_pair's_order": {"agree": 0, "disagree": 0, "too_close_to_tell": 1}, "mean_difference": 0.05, "mean_absolute_difference_as_percent_of_the_mean_size": 17.2, "mean_absolute_difference_in_changes_between_members_as_percent_of_their_mean_size": null}, "ωB97M-V on a cluster against r²SCAN+rVV10": {"on_each_member's_sign": {"agree": 2, "disagree": 0}, "on_each_pair's_order": {"agree": 0, "disagree": 0, "too_close_to_tell": 1}, "mean_difference": -0.01, "mean_absolute_difference_as_percent_of_the_mean_size": 3.4, "mean_absolute_difference_in_changes_between_members_as_percent_of_their_mean_size": null}}}]}